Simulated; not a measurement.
{"material": "Au(001) on Al₂SiO₅(101) (andalusite structure)", "family": "metal films on oxides and halides", "design": {"metal": "Au(001)", "substrate": "Al2SiO5(101)"}, "interface": "Au(001) on Al₂SiO₅(101) (andalusite structure)", "metal_structure": "fcc", "model": "A clean film on a clean face, at 0 K. It is strained to a common cell with at least six of its atoms to a layer, and never to a smaller one or a multiple of that, even where the two lattices match, so it usually meets the face at many different sites. The work of adhesion is the work to part them, or twice the metal's surface energy if that is less. The contact angle follows from it by the Young–Dupré equation.", "method": "r²SCAN+rVV10 with PAW at 450 eV, in the DFT code. The learned potential PET-MAD searched for the face's reconstruction and the film's placing, and DFT relaxed the lowest that it found, with the ceramic's lower half held and the film's outer layers rigid. There is no dipole correction. Each material's crystal and surface energy, and an insulator's band edges, were calculated once beforehand, and aren't among this design's timed runs.", "check_against_measurements": {"summary": "The work of adhesion was compared with published wetting, mostly read at second hand (Harding 1970, Ogino 1973, Li 1992, Gladkikh 2015, and others). Nearly all is of liquid drops, whose works were divided by 0.78, the median ratio of the liquids' measured tensions to the calculated surface energies. On 46 pairs, changes were 0.73 J/m² off, against 0.84 for predicting none, but changes of substrate alone were no better than predicting none, and Fe, Co and Ni on silica came out about 1 J/m² too low. So the least change is supported only for a change of metal. A single contact angle, fitted to all pairs, does better, at 0.60. Pairs that reacted in the laboratory were left out, though some are allowed here, such as Ti on MgO. The angle was not scored, and the height and the barrier are unchecked. Three pairs that were found later, on Y₂O₃ and BaTiO₃, were missed by 0.4 to 0.6 J/m², and leave those figures nearly as they are. Only 16 of the listed crystals were compared, so the rest are unchecked, as are films of Sb, Bi and compounds.", "properties": {"work of adhesion": {"bar": "missed, with an error in a change of 0.73 J/m² where at most 0.45 was allowed, and 73% of signs right where 80% were needed", "least_change_taken_as_resolved": "0.8 J/m²"}}, "failed": {"a work of adhesion's change between two substrates": "an error in a change of 0.68 J/m², against a bar of 0.45 and 0.60 for predicting no change"}}, "warnings": ["To fit the cell, the film is strained by over 7% in one direction, far more than a thick film would hold. The work to part is that strained film's, while the metal's surface energy, which sets the contact angle and caps the work of adhesion, is the unstrained one."], "caution": "Some of these results are doubtful; see the notes after them.", "work_of_adhesion_J_per_m2": 0.82, "work_to_part_J_per_m2": 0.82, "work_to_part_before_sides_relax_J_per_m2": 1.45, "work_to_part_by_PET_MAD_J_per_m2": 0.5, "given_back_as_sides_relax_J_per_m2": {"film": 0.16, "ceramic": 0.47}, "contact_angle_degrees": 114, "metal_surface_energy_J_per_m2": 1.39, "ceramic_surface_energy_mean_of_both_faces_J_per_m2": 1.45, "first_layer_above_highest_ceramic_atom_angstrom": 1.53, "first_layer_to_nearest_ceramic_atom": {"Au–O": {"least_angstrom": 2.31, "mean_angstrom": 2.74, "film_atoms": 9, "film_atoms_near_the_least": 4, "near_means_within_angstrom": 0.35}, "Au–Si": {"least_angstrom": 3.14, "mean_angstrom": 3.67, "film_atoms": 9, "film_atoms_near_the_least": 3, "near_means_within_angstrom": 0.35}, "Au–Al": {"least_angstrom": 2.59, "mean_angstrom": 3.34, "film_atoms": 9, "film_atoms_near_the_least": 2, "near_means_within_angstrom": 0.35}}, "in_the_top_angstrom_of_a_cell_of_the_bare_face": "4 O, 2 Si and 2 Al", "area_angstrom2": 75.2, "film_principal_strains": [0.0977, -0.0941], "angle_as_laid_between_film_shortest_in_plane_bond_and_face_shortest_repeat_degrees": 0.0, "k_mesh": [3, 3, 1], "electron_barrier_with_HSE06_edges_eV": 3.53, "ceramic_HSE06_gap_on_its_mesh_eV": 6.85, "barrier_range_over_the_middle_atoms_eV": 0.58, "barrier_definition": "The bulk's HSE06 conduction edge, lined up on the electrostatic potential at the slab's middle atoms, less the slab's r²SCAN+rVV10 Fermi level. The range is the span of those atoms' line-ups. That span is between single sites of a thin, relaxed slab, and isn't the mean's error. In 173 test designs the innermost atoms alone moved the mean by at most about 0.25 eV.", "bulk_HSE06_and_r2SCAN_edges_seconds_on_16_CPUs": 148, "crystals": ["Al₂SiO₅ is indexed in Pnnm, with a = 7.768 Å, b = 7.879 Å, c = 5.551 Å, as DFT relaxed it. It started from the Crystallography Open Database's entry 2101671, which PET-MAD relaxed first."], "structure_relaxed_by_PET_MAD": {"cell_angstrom": [[0.0, 7.879, 0.0], [-9.548, 0.0, 0.0], [0.0, 0.0, 27.988]], "elements": ["O", "O", "O", "O", "Si", "Si", "Al", "Al", "Al", "Al", "O", "O", "O", "O", "O", "O", "O", "O", "O", "O", "O", "O", "Al", "Al", "Al", "Al", "Si", "Si", "O", "O", "O", "O", "O", "O", "O", "O", "Si", "Si", "Al", "Al", "Al", "Al", "O", "O", "O", "O", "O", "O", "O", "O", "O", "O", "O", "O", "Al", "Al", "Al", "Al", "Si", "Si", "O", "O", "O", "O", "Au", "Au", "Au", "Au", "Au", "Au", "Au", "Au", "Au", "Au", "Au", "Au", "Au", "Au", "Au", "Au", "Au", "Au", "Au", "Au", "Au", "Au", "Au", "Au", "Au", "Au", "Au", "Au", "Au", "Au", "Au", "Au", "Au", "Au", "Au", "Au"], "positions_angstrom": [[-2.531, 2.836, 5.5], [-7.305, 1.103, 5.501], [-9.317, 2.972, 5.743], [-4.543, 0.967, 5.743], [-8.151, 2.102, 6.405], [-3.377, 1.837, 6.405], [-6.015, 0.348, 6.413], [-1.241, 3.59, 6.412], [-2.513, 6.768, 7.293], [-7.286, 5.05, 7.292], [-7.08, 3.266, 6.986], [-2.306, 0.673, 6.986], [-6.903, 6.795, 7.153], [-2.129, 5.022, 7.153], [-4.192, 6.745, 7.666], [-8.966, 5.073, 7.666], [-8.707, 1.139, 7.701], [-3.933, 2.8, 7.701], [-6.07, 1.129, 8.038], [-1.296, 2.809, 8.038], [-5.854, 4.717, 8.269], [-1.08, 7.101, 8.269], [-5.653, 2.854, 8.237], [-0.879, 1.085, 8.238], [-7.319, 0.048, 8.715], [-2.545, 3.891, 8.714], [-4.902, 5.906, 8.825], [-0.128, 5.912, 8.825], [-3.765, 5.032, 9.601], [-8.539, 6.787, 9.601], [-5.779, 6.835, 9.797], [-1.005, 4.984, 9.798], [-0.844, 1.053, 10.088], [-5.612, 2.895, 10.09], [-2.861, 2.838, 10.301], [-7.624, 1.099, 10.29], [-1.723, 1.967, 11.108], [-6.491, 1.972, 11.103], [-8.901, 7.881, 11.102], [-4.134, 3.947, 11.115], [-0.989, 5.012, 11.615], [-5.746, 6.818, 11.618], [-0.799, 3.155, 11.718], [-5.547, 0.796, 11.715], [-5.401, 5.055, 11.804], [-0.633, 6.774, 11.775], [-7.498, 6.836, 12.089], [-2.737, 5.001, 12.125], [-2.398, 1.067, 12.307], [-7.183, 2.863, 12.289], [-9.263, 1.072, 12.6], [-4.479, 2.885, 12.627], [-9.068, 4.715, 12.773], [-4.307, 7.114, 12.826], [-8.916, 2.841, 12.81], [-4.138, 1.112, 12.834], [-0.855, 7.708, 13.298], [-5.606, 4.133, 13.346], [-3.338, 5.906, 13.373], [-8.104, 5.924, 13.318], [-6.884, 5.167, 14.069], [-2.097, 6.665, 14.088], [-8.999, 6.903, 14.256], [-4.222, 4.931, 14.336], [-11.225, 8.671, 15.974], [-7.992, 7.63, 16.221], [-13.88, 9.106, 15.457], [-11.009, 5.952, 16.41], [-7.859, 4.81, 16.272], [-14.729, 6.63, 16.447], [-12.281, 11.427, 15.68], [-9.524, 10.688, 15.381], [-16.349, 10.108, 15.513], [-14.441, 10.534, 17.86], [-11.27, 10.523, 18.019], [-8.145, 10.39, 17.963], [-12.845, 7.955, 18.259], [-9.723, 7.925, 18.348], [-6.429, 8.112, 18.374], [-12.94, 5.074, 18.197], [-9.546, 5.032, 18.438], [-6.331, 5.103, 18.464], [-11.185, 9.147, 20.438], [-8.002, 9.147, 20.438], [-14.367, 9.147, 20.438], [-11.185, 6.521, 20.438], [-8.002, 6.521, 20.438], [-14.367, 6.521, 20.438], [-11.185, 11.774, 20.438], [-8.002, 11.774, 20.438], [-14.367, 11.774, 20.438], [-12.776, 10.46, 22.488], [-9.594, 10.46, 22.488], [-6.411, 10.46, 22.488], [-12.776, 7.834, 22.488], [-9.594, 7.834, 22.488], [-6.411, 7.834, 22.488], [-12.776, 5.208, 22.488], [-9.594, 5.208, 22.488], [-6.411, 5.208, 22.488]]}, "structure_relaxed_by_DFT": {"cell_angstrom": [[0.0, 7.879, 0.0], [-9.548, 0.0, 0.0], [0.0, 0.0, 27.988]], "elements": ["O", "O", "O", "O", "Si", "Si", "Al", "Al", "Al", "Al", "O", "O", "O", "O", "O", "O", "O", "O", "O", "O", "O", "O", "Al", "Al", "Al", "Al", "Si", "Si", "O", "O", "O", "O", "O", "O", "O", "O", "Si", "Si", "Al", "Al", "Al", "Al", "O", "O", "O", "O", "O", "O", "O", "O", "O", "O", "O", "O", "Al", "Al", "Al", "Al", "Si", "Si", "O", "O", "O", "O", "Au", "Au", "Au", "Au", "Au", "Au", "Au", "Au", "Au", "Au", "Au", "Au", "Au", "Au", "Au", "Au", "Au", "Au", "Au", "Au", "Au", "Au", "Au", "Au", "Au", "Au", "Au", "Au", "Au", "Au", "Au", "Au", "Au", "Au", "Au", "Au"], "positions_angstrom": [[-2.531, 2.836, 5.5], [-7.305, 1.103, 5.501], [-9.317, 2.972, 5.743], [-4.543, 0.967, 5.743], [-8.151, 2.102, 6.405], [-3.377, 1.837, 6.405], [-6.015, 0.348, 6.413], [-1.241, 3.59, 6.412], [-2.513, 6.768, 7.293], [-7.286, 5.05, 7.292], [-7.08, 3.266, 6.986], [-2.306, 0.673, 6.986], [-6.903, 6.795, 7.153], [-2.129, 5.022, 7.153], [-4.192, 6.745, 7.666], [-8.966, 5.073, 7.666], [-8.707, 1.139, 7.701], [-3.933, 2.8, 7.701], [-6.07, 1.129, 8.038], [-1.296, 2.809, 8.038], [-5.854, 4.717, 8.269], [-1.08, 7.101, 8.269], [-5.653, 2.854, 8.237], [-0.879, 1.085, 8.238], [-7.319, 0.048, 8.715], [-2.545, 3.891, 8.714], [-4.902, 5.906, 8.825], [-0.128, 5.912, 8.825], [-3.765, 5.032, 9.601], [-8.539, 6.787, 9.601], [-5.779, 6.835, 9.797], [-1.005, 4.984, 9.798], [-0.85, 1.05, 10.08], [-5.616, 2.899, 10.077], [-2.865, 2.836, 10.294], [-7.634, 1.108, 10.279], [-1.726, 1.967, 11.105], [-6.497, 1.978, 11.089], [-8.906, 7.884, 11.097], [-4.131, 3.95, 11.113], [-0.986, 5.012, 11.615], [-5.749, 6.819, 11.615], [-0.802, 3.155, 11.715], [-5.558, 0.8, 11.702], [-5.4, 5.06, 11.794], [-0.632, 6.772, 11.772], [-7.503, 6.85, 12.08], [-2.738, 4.993, 12.117], [-2.403, 1.069, 12.305], [-7.184, 2.88, 12.272], [-9.268, 1.072, 12.576], [-4.487, 2.888, 12.599], [-9.07, 4.718, 12.755], [-4.313, 7.118, 12.804], [-8.92, 2.836, 12.808], [-4.151, 1.121, 12.816], [-0.867, 7.716, 13.282], [-5.64, 4.118, 13.317], [-3.352, 5.905, 13.352], [-8.12, 5.937, 13.302], [-6.891, 5.186, 14.045], [-2.11, 6.667, 14.06], [-9.015, 6.905, 14.252], [-4.244, 4.934, 14.318], [-11.422, 8.673, 15.929], [-7.859, 7.494, 16.159], [-14.039, 9.1, 15.38], [-11.137, 5.971, 16.372], [-7.876, 4.686, 16.168], [-14.525, 6.536, 16.424], [-12.38, 11.404, 15.638], [-9.658, 10.654, 15.295], [-16.503, 10.049, 15.294], [-14.544, 10.547, 17.742], [-11.092, 10.559, 17.876], [-8.094, 10.366, 17.834], [-12.822, 7.955, 18.236], [-9.706, 7.955, 18.187], [-6.352, 8.108, 18.245], [-12.913, 4.956, 18.165], [-9.515, 5.092, 18.322], [-6.361, 5.133, 18.349], [-11.174, 9.155, 20.285], [-7.992, 9.155, 20.285], [-14.357, 9.155, 20.285], [-11.174, 6.528, 20.285], [-7.992, 6.528, 20.285], [-14.357, 6.528, 20.285], [-11.174, 11.781, 20.285], [-7.992, 11.781, 20.285], [-14.357, 11.781, 20.285], [-12.766, 10.468, 22.335], [-9.583, 10.468, 22.335], [-6.4, 10.468, 22.335], [-12.766, 7.842, 22.335], [-9.583, 7.842, 22.335], [-6.4, 7.842, 22.335], [-12.766, 5.215, 22.335], [-9.583, 5.215, 22.335], [-6.4, 5.215, 22.335]]}, "notes_on_the_results": {"warnings": ["The first layer's atoms have moved sideways against one another by 1.1 Å in rms, so that layer has turned or rearranged under the rest of the film, and the results are for that structure. In PET-MAD this placing takes 0.50 J/m² to part, against a median of 0.45 for all 16."]}, "run_times": ["search of a film's placings with PET-MAD (100 atoms): 135 s on 16 vCPUs (AMD EPYC).", "r²SCAN+rVV10 relaxation of a slab, 5 runs (36 to 100 atoms): 97 to 942 s each on 16 vCPUs (AMD EPYC, Intel Xeon).", "r²SCAN+rVV10 levels of a slab (100 atoms): 92 s on 16 vCPUs (AMD EPYC)."]}